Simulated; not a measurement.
{"stack": "amorphous SiO₂ between TaN(001) electrodes with 4.0 more O per nm²", "model": "The clean cell has 281 atoms and an area of 126 Å², with sides of 11.2 and 11.2 Å. It repeats the electrode and the oxide with no vacuum, so it's a shorted capacitor with two interfaces, whose outer planes of metal are 19.9 Å apart. The electrode is 5 atomic planes of stoichiometric rock-salt TaN(001). It has r²SCAN's lattice. The oxide has 5 O atoms beyond its formula for each interface. The learned potential PET-MAD melted the oxide and cooled it over 19 ps to its bulk's density, with springs that kept the electrode whole, the silica fully bonded and the layers from mixing. r²SCAN took the lowest of 3 such stacks, tried 28 local disturbances on it (none of the last round lowered it by over 0.06 eV), and relaxed its atoms and period. It is one model, and a real interface has many structures. A barrier comes from a straight line through the oxide's inner potentials, extended towards the metal, though in a glass they can bend. ", "method": "Plane-wave PAW DFT, with waves that fade out about a cutoff of 510 eV and end at 561, a shifted 2×2×1 k-mesh and 0.2 eV of Gaussian smearing, extrapolated to none. The meta-GGA r²SCAN relaxed all the atoms. The screened hybrid HSE06, the meta-GGA LAK and the GGA PBEsol are single points on its structures. Each functional's last run had a search for lower electronic states, and a free spin unless a note says otherwise. A hybrid gives the oxide the widest gap of these, and is the least suited to the metal. The edges of amorphous SiO₂ are the mean highest filled and lowest empty levels of 6 bulk cells of about 110 atoms, less any on an atom that lacks a bond. They lie in its bands' tails, lack spin–orbit coupling, and in HSE06 scatter by 0.03 and 0.02 eV. Learned potentials quenched those cells, which were picked from more for a low energy and a wide gap, and DFT relaxed them. The edges are lined up by the potential at the oxide's inner atoms, and followed along its slope to 2 Å from the metal's outer plane.", "known_errors": "Against 10 measured barriers for electrons, in stacks with stoichiometric interfaces, HSE06 was 1.34 eV off on average (42% of their size), mostly too low. That failed our check, as it did no better between like cases than predicting no change. Against 8 measured barriers for electrons, in stacks with oxidised interfaces, HSE06 was 0.80 eV off on average (25% of their size), mostly too low. That failed our check, as it did no better between like cases than predicting no change. A defect's shift of the barrier had the measured sign in 9 of 9 cases in HSE06, as a median over sites, though 7 of those medians were under 0.1 eV. No formation energy or size of a shift was checked.", "barriers_from_the_fermi_level_eV": {"interface 1": {"electrons": {"HSE06": 3.34, "LAK": 2.73, "r²SCAN": 3.01, "PBEsol": 2.63}, "holes": {"HSE06": 4.13, "LAK": 3.49, "r²SCAN": 3.36, "PBEsol": 3.0}}, "interface 2": {"electrons": {"HSE06": 3.28, "LAK": 2.68, "r²SCAN": 2.95, "PBEsol": 2.58}, "holes": {"HSE06": 4.19, "LAK": 3.54, "r²SCAN": 3.41, "PBEsol": 3.05}}}, "rise_of_an_electron's_energy_towards_interface_2_eV_per_nm": {"HSE06": {"amorphous SiO₂": -0.04}, "LAK": {"amorphous SiO₂": -0.03}, "r²SCAN": {"amorphous SiO₂": -0.03}, "PBEsol": {"amorphous SiO₂": -0.03}}, "bader_electrons_gained_by_the_electrode_per_nm2_of_interface": {"HSE06": -4.99, "LAK": -5.05, "r²SCAN": -4.88, "PBEsol": -4.63}, "states_at_the_fermi_level_per_eV_and_oxide_atom_by_distance_from_interface_1": {"HSE06": {"3 Å": 0.012, "5 Å": 0.0, "7 Å": 0.0, "10 Å": 0.0, "12 Å": 0.0, "15 Å": 0.0, "17 Å": 0.012}, "LAK": {"3 Å": 0.016, "5 Å": 0.0, "7 Å": 0.0, "10 Å": 0.0, "12 Å": 0.0, "15 Å": 0.0, "17 Å": 0.016}, "r²SCAN": {"3 Å": 0.018, "5 Å": 0.0, "7 Å": 0.0, "10 Å": 0.0, "12 Å": 0.0, "15 Å": 0.0, "17 Å": 0.017}, "PBEsol": {"3 Å": 0.025, "5 Å": 0.001, "7 Å": 0.0, "10 Å": 0.0, "12 Å": 0.0, "15 Å": 0.001, "17 Å": 0.024}}, "bonds_from_the_electrode_to_the_oxide_in_r²SCAN": {"interface 1": {"Ta–O": {"per_nm2": 8.8, "mean_angstrom": 2.0}}, "interface 2": {"Ta–O": {"per_nm2": 8.8, "mean_angstrom": 1.99}}}, "structure_in_r²SCAN": {"lattice_angstrom": [[11.209, 0.0, 0.0], [0.0, 11.209, 0.0], [0.154, 0.565, 28.818]], "atoms_angstrom": ["N 11.21 11.94 0.07", "N 12.09 7.60 0.04", "N 9.33 9.35 -0.09", "N 6.89 11.14 -0.01", "Ta 11.51 9.72 -0.04", "Ta 9.10 11.42 0.23", "N 12.92 3.25 0.06", "N 10.28 5.07 0.15", "N 7.70 6.82 0.11", "N 5.15 8.40 -0.23", "N 2.52 10.17 -0.18", "Ta 12.45 5.44 -0.08", "Ta 9.90 7.29 0.04", "Ta 7.20 8.95 0.11", "Ta 4.74 10.52 -0.06", "N 8.61 2.36 0.06", "N 6.01 4.19 0.07", "N 3.36 5.96 0.10", "Ta 10.76 2.92 0.03", "Ta 8.10 4.36 -0.32", "Ta 5.65 6.38 -0.06", "Ta 3.03 8.15 -0.26", "N 4.31 1.55 -0.09", "Ta 6.38 2.02 -0.14", "Ta 3.80 3.73 -0.04", "Ta 2.22 1.04 0.20", "N 11.74 9.71 2.29", "N 8.83 11.66 2.29", "Ta 11.05 11.82 2.27", "N 12.33 5.29 2.09", "N 9.91 7.26 2.22", "N 7.43 8.82 2.27", "N 4.67 10.76 2.29", "Ta 12.17 7.49 2.27", "Ta 9.55 9.49 2.14", "Ta 6.78 10.92 2.19", "N 10.82 2.86 2.20", "N 8.17 4.70 1.63", "N 5.51 6.37 2.13", "N 3.03 8.10 2.20", "Ta 13.09 3.26 2.23", "Ta 10.18 5.02 2.31", "Ta 7.75 6.66 2.33", "Ta 5.18 8.59 2.04", "Ta 2.60 10.26 2.07", "N 6.42 2.01 2.11", "N 4.03 3.91 2.10", "Ta 8.56 2.65 2.29", "Ta 6.19 4.24 2.30", "Ta 3.23 5.94 2.24", "N 1.98 1.12 2.35", "Ta 4.16 1.70 2.15", "N 11.28 12.11 4.41", "N 11.89 7.73 4.43", "N 9.40 9.23 4.38", "N 6.92 11.21 4.34", "Ta 11.54 9.90 4.54", "Ta 9.15 11.43 4.45", "N 12.79 3.41 4.45", "N 10.38 5.02 4.68", "N 7.75 6.82 4.63", "N 5.04 8.41 4.26", "N 2.57 10.24 4.33", "Ta 12.52 5.58 4.27", "Ta 9.82 7.03 4.34", "Ta 7.19 8.98 4.49", "Ta 4.78 10.56 4.51", "N 8.59 2.40 4.54", "N 5.94 4.25 4.57", "N 3.54 5.86 4.44", "Ta 10.61 2.95 4.30", "Ta 8.17 4.63 4.42", "Ta 5.71 6.34 4.29", "Ta 2.90 7.99 4.56", "N 4.43 1.53 4.32", "Ta 6.49 2.21 4.28", "Ta 3.79 3.66 4.27", "Ta 2.24 1.28 4.58", "N 11.59 9.63 6.78", "N 8.90 11.65 6.56", "Ta 11.10 11.80 6.57", "N 12.47 5.39 6.68", "N 9.99 7.20 6.64", "N 7.46 8.79 6.68", "N 4.59 10.73 6.67", "Ta 12.22 7.56 6.58", "Ta 9.46 9.48 6.61", "Ta 6.80 10.96 6.53", "N 10.77 2.82 6.74", "N 8.19 4.61 6.59", "N 5.58 6.38 6.69", "N 3.17 8.17 6.70", "Ta 13.03 3.22 6.63", "Ta 10.40 4.98 6.94", "Ta 7.84 6.66 6.88", "Ta 5.30 8.63 6.51", "Ta 2.44 10.17 6.56", "N 6.33 1.94 6.49", "N 3.87 3.86 6.56", "Ta 8.47 2.54 6.78", "Ta 5.98 4.18 6.82", "Ta 3.29 6.02 6.62", "N 2.00 1.06 6.74", "Ta 4.12 1.67 6.52", "N 11.17 11.91 8.77", "N 12.09 7.57 8.77", "N 9.46 9.26 8.79", "N 6.82 11.17 8.68", "Ta 11.60 9.82 8.95", "Ta 9.01 11.39 8.76", "N 13.00 3.32 8.85", "N 10.29 5.08 9.29", "N 7.72 6.82 9.10", "N 5.17 8.53 8.68", "N 2.52 10.24 8.73", "Ta 12.39 5.36 9.08", "Ta 9.85 7.14 8.80", "Ta 7.28 8.96 8.89", "Ta 4.79 10.63 8.80", "N 8.69 2.44 8.92", "N 6.19 4.32 9.08", "N 3.41 5.92 8.75", "Ta 10.78 2.95 9.04", "Ta 8.29 4.65 8.81", "Ta 5.63 6.35 8.97", "Ta 2.93 8.10 8.83", "N 4.29 1.65 8.66", "Ta 6.51 2.23 8.65", "Ta 4.07 3.84 8.89", "Ta 2.17 1.23 8.89", "O 3.12 8.55 26.64", "O 6.66 2.77 26.77", "O 4.04 12.94 17.34", "O 9.14 3.89 11.74", "Si 11.54 7.26 19.58", "O 5.20 4.11 13.31", "O 5.74 4.61 25.03", "O 7.07 10.72 12.70", "O 12.48 5.71 26.84", "O 6.62 11.31 24.65", "Si 10.24 8.15 16.81", "O 7.37 9.53 26.23", "O 7.54 5.74 12.18", "Si 12.24 10.30 15.99", "O 10.47 5.78 25.18", "O 4.28 13.86 22.76", "O 3.12 4.22 19.27", "O 7.05 9.03 10.77", "O 8.12 3.93 14.14", "Si 9.81 4.84 20.39", "O 12.03 5.93 13.60", "O 7.69 10.08 21.11", "Si 11.68 12.48 19.06", "O 14.88 11.47 15.19", "Si 10.80 3.67 17.64", "O 11.02 1.81 20.43", "O 7.75 6.92 19.02", "O 9.48 6.51 13.76", "O 14.37 8.31 10.69", "O 7.53 8.16 13.16", "Si 5.11 3.13 12.03", "Si 9.36 6.62 25.95", "O 14.70 0.14 23.51", "O 5.12 9.09 25.00", "O 8.59 7.55 24.92", "O 8.93 7.81 21.40", "O 13.19 11.02 17.15", "Si 5.17 2.06 21.49", "O 5.21 6.67 10.85", "O 8.51 11.96 22.82", "O 3.40 6.02 17.42", "Si 9.38 3.20 14.94", "O 16.28 8.72 12.54", "O 12.18 10.53 24.28", "O 10.25 10.55 21.47", "O 6.21 0.33 19.17", "O 10.40 3.97 21.61", "O 13.33 9.35 15.14", "O 10.74 7.71 18.25", "O 14.42 6.77 12.68", "Si 11.09 10.85 25.40", "Si 7.68 8.71 21.96", "O 12.94 6.55 19.22", "Si 7.86 6.80 20.62", "Si 7.07 12.28 23.46", "O 10.82 3.71 26.96", "O 9.91 4.16 18.92", "Si 13.72 10.75 14.31", "O 7.11 11.23 16.75", "O 3.98 1.89 20.42", "Si 14.92 1.70 23.98", "O 4.20 3.69 10.82", "Si 6.05 3.03 25.27", "Si 7.16 1.62 19.49", "Si 13.22 5.66 12.55", "Si 4.79 14.06 16.44", "O 7.08 13.77 24.10", "Si 4.83 5.75 16.71", "O 4.62 10.85 10.71", "Si 13.47 10.27 23.35", "O 12.24 11.40 14.74", "Si 7.26 7.67 17.68", "Si 10.98 7.01 14.11", "O 10.85 9.67 16.51", "O 8.29 5.25 20.82", "Si 8.79 11.24 21.38", "Si 7.43 12.81 16.54", "O 11.01 12.50 25.42", "O 8.52 12.31 20.19", "Si 11.49 4.78 25.93", "O 5.96 0.87 22.27", "O 6.61 7.55 21.42", "Si 14.74 11.48 16.82", "O 8.73 13.07 15.63", "O 4.44 5.75 15.12", "O 15.95 13.27 25.17", "O 9.60 10.09 12.71", "O 8.74 11.33 10.63", "O 6.73 14.37 11.74", "O 3.96 6.66 24.98", "O 13.00 3.25 21.26", "O 13.50 1.96 24.68", "Si 11.94 13.47 24.49", "O 6.65 9.08 18.15", "O 14.92 3.25 15.31", "Si 11.49 2.79 21.60", "O 9.67 10.11 25.05", "O 6.07 6.78 16.98", "O 6.37 2.64 20.52", "O 15.79 -0.79 17.44", "Si 8.48 7.00 12.60", "Si 4.82 5.64 25.90", "O 10.55 3.02 13.80", "Si 6.13 10.56 17.88", "O 14.02 8.82 23.89", "O 13.90 4.37 13.27", "Si 2.30 5.30 18.37", "Si 3.64 11.71 11.68", "O 12.92 10.38 21.82", "O 11.00 2.46 10.99", "O 11.71 10.88 19.35", "O 10.98 7.23 15.70", "O 11.78 8.54 20.50", "Si 6.61 9.20 12.31", "Si 15.41 7.61 11.72", "O 7.55 2.27 18.04", "O 5.25 4.24 17.17", "O 15.76 1.65 12.37", "Si 7.77 4.17 12.56", "O 10.06 3.98 16.22", "O 8.61 7.98 16.77", "Si 5.96 10.27 25.69", "Si 8.55 11.22 12.21", "O 12.24 4.49 17.69", "Si 2.75 2.83 20.00", "O 11.33 8.35 13.26", "O 11.45 1.99 22.98", "O 1.96 13.08 19.00", "O 14.14 10.76 12.78", "O 7.67 9.23 23.49", "O 11.97 15.06 24.73", "O 10.95 2.03 17.81", "O 6.14 2.24 15.80", "O 10.05 7.66 26.97", "Si 11.66 10.11 20.80", "O 10.68 6.18 20.36", "Si 10.49 8.95 12.03", "Si 14.93 8.27 25.13", "Si 8.38 9.14 24.94", "Si 3.95 4.45 14.27", "Si 10.06 2.65 12.27", "O 9.52 7.68 11.44", "O 13.65 1.10 10.78", "O 9.01 1.46 12.71", "O 12.69 5.48 11.03", "O 11.41 9.52 10.84", "O 5.12 11.04 26.80", "O 3.99 4.63 26.88", "O 5.69 6.63 26.87", "O 11.58 10.38 26.86", "O 8.41 5.55 26.71"]}, "run_times": ["relaxation with r²SCAN (281 atoms): 135 s on 16 vCPUs (AMD EPYC).", "single point with r²SCAN (281 atoms): 659 s on 32 vCPUs (AMD EPYC).", "single point with HSE06 (281 atoms): 192 s on one H200.", "single point with LAK (281 atoms): 858 s on 32 vCPUs (AMD EPYC).", "single point with PBEsol (281 atoms): 390 s on 32 vCPUs (AMD EPYC)."]}